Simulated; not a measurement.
{"formula": "Mg2ZnS3", "space_group": "Cc", "property": "surface energy and band edges", "of": {"face": "(0 0 1)", "terminations": ["S, with Mg2Zn at 2.35 Å beneath it as cut", "2 S, with Mg2Zn at 0.77 Å beneath it as cut"]}, "method": {"name": "r²SCAN on a slab, with HSE06 for the band edges that are marked so", "program": "dft", "known_error": "We haven't tested such a face's values against measurement."}, "notes": ["The surface stress is rough: in our test on one face of a metal, it went from 0.8 to 1.9 N/m with the mesh and the thickness.", "The cut parts a slightly buckled plane of atoms, and a face that ends in the whole plane can have very different values.", "The cut breaks 9.9 Mg–S (2.44 to 2.46 Å) and 2.5 Zn–S (2.35 Å) bonds per nm², for the two new faces together.", "The slab's two sides differ, so its energy and stress are their means, and any pair of numbers is in the order of the terminations.", "The slab is bare and stoichiometric. A learned potential (PET-OMat) chose its cut and starting positions, from which r²SCAN relaxed it, with its middle held. A reconstruction may have been missed.", "The remaining notes are on the crystal's structure and ground state.", "The gap in r²SCAN is typically 20 to 30% too narrow, by our tests."], "caution": "Some of these results are doubtful; see the notes after them.", "values": {"mean_surface_energy_J_per_m2": 1.11, "ionisation_energy_eV": null, "electron_affinity_eV": null, "mean_tensile_surface_stress_averaged_over_directions_N_per_m": -0.2, "outer_atoms_move_out_from_slab_middle_A": [{"S": -0.85}, {"S": 0.24}]}, "structure": {"cell": {"a": 6.821, "b": 11.833, "c": 6.811, "beta": 109.32}, "sites": [["Mg", "4a", 0, 0.0836, 0], ["Mg", "4a", 0.001, 0.2529, 0.5003], ["Zn", "4a", 0.0017, 0.4187, 0.0016], ["S", "4a", 0.3662, 0.4156, 0.1202], ["S", "4a", 0.3795, 0.2439, 0.6211], ["S", "4a", 0.3816, 0.0777, 0.1346]], "relaxed_in": "r²SCAN", "starting_structure": "a calculated one from the Alexandria database", "slab": {"atoms": 36, "thickness_A": 19.3, "surface_cell": {"a": 6.82, "b": 6.83, "gamma": 60.0}}}, "ground_state": {"method": "r²SCAN", "program": "dft", "energy_above_hull_meV_per_atom": 31, "magnetic_order": "none"}, "notes_on_the_results": {"notes": ["Once relaxed, the slab seems to have an electric field inside, which tilts its levels from one face to the other. So its levels are unreliable, and aren't given as values.", "Relaxing forms new Mg–S bonds of 2.47 Å in place of severed ones.", "It moves S atoms by up to 2.2 Å, so the values are of a face that has rearranged, and may no longer end as it was cut.", "The surface energy isn't converged with thickness: a thinner slab gives 1.01 J/m².", "The slab has no gap, because its faces have states of their own or charge passes between them. Moments or a larger reconstruction could open a gap and lower the energy.", "The surface stress isn't converged with thickness: a thinner slab gives 0.0 N/m.", "Another cut of this face, which the learned potential puts about as low or lower, wasn't calculated to the end or failed a check."]}, "run_times": {"this_property": ["The learned potential PET-OMat, first guess at the structure, which DFT may not use (12 atoms): 8 s on 4 vCPUs (AMD EPYC).", "The learned potential PET-OMat, screening and relaxations of candidate slabs, 3 runs (at most 128 atoms): from 44 s (1 face) to 5.8 min (15 faces) on 16 vCPUs (AMD EPYC), summing to 8.2 min.", "r²SCAN relaxation in a fixed cell, 7 runs (cell with vacuum): from 11 s (24 atoms, 9 k-points, 4 steps) to 1.8 min (36 atoms, 36 k-points, 4 steps) on 16 vCPUs (AMD EPYC), summing to 5.7 min.", "r²SCAN single point, 8 runs: from 9 s (12 atoms, 45 k-points) to 64 s (24 atoms, 9 k-points, cell with vacuum) on 4 vCPUs, summing to 3.9 min.", "r²SCAN single point, 12 runs: from 14 s (72 atoms, 2 k-points, cell with vacuum) to 4.6 min (72 atoms, 40 k-points, cell with vacuum) on 16 vCPUs, summing to 19 min.", "r²SCAN single point (72 atoms, 6 k-points, cell with vacuum): 4 s on one H100 GPU.", "r²SCAN single point with band energies, 2 runs (cell with vacuum): 49 s (36 atoms, 9 k-points, bands at 20 k-points) and 2.7 min (108 atoms, 6 k-points, bands at 11 k-points) on 16 vCPUs (AMD EPYC).", "r²SCAN single point with band energies (12 atoms, 3×3×3 k-mesh, bands at 1 k-point): 10 s on 4 vCPUs (AMD EPYC).", "HSE06 single point with band energies (12 atoms, 3×3×3 k-mesh, bands at 2 k-points): 15 s on 16 vCPUs (AMD EPYC).", "HSE06 single point, 3 runs (cell with vacuum): from 2.0 min (24 atoms, 4 k-points) to 12 min (72 atoms, 2 k-points) on 16 vCPUs (AMD EPYC), summing to 18 min.", "Together these used 15 vCPU-hours and 4 s of an H100.", "These runs were for 4 cuts of its faces together."]}}